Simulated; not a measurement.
{"formula": "MnCuZn2", "space_group": "P4/mmm", "property": "relaxed structure and formation energy", "method": {"name": "r²SCAN", "program": "dft", "known_error": "On magnetic metals in our tests, it missed measured formation enthalpies by 0.08 eV per atom and volumes by 2% on average. Its competing phases and elements may have used any of our builds. Put on one zero, their energies agreed within 0.13 meV per atom in nine of ten, but about one magnetic run in fifty ended in another state."}, "notes": ["The hull is built from a list of measured and predicted phases of these elements, in the same method. Most of those were relaxed by a learned potential and then loosely by DFT, which in a few left the potential's cell as it was.", "In our tests the cohesive energies of 22 transition metals missed by 0.4 eV per atom on average, and a compound carries its elements' errors in proportion.", "The states at the Fermi level are averaged over about 0.1 eV.", "The formation energy is relative to antiferromagnetic δ-Mn (lower in r²SCAN than its usual form), fcc Cu and hcp Zn.", "Our list of phases has no other structure of this formula, so none was compared.", "r²SCAN can give a metal moments that are too large, or that the real one lacks, and can choose the wrong order."], "values": {"formation_energy_eV_per_atom": -0.096, "energy_above_hull_meV_per_atom": 24, "cohesive_energy_eV_per_atom": 2.61, "band_gap_eV": 0.0, "states_at_fermi_level_per_eV_per_atom": 0.33, "unenhanced_sommerfeld_coefficient_mJ_per_K2_per_mol_of_atoms": 0.77, "density_g_per_cm3": 7.71, "volume_Å3_per_atom": 13.42, "magnetic_order": "antiferromagnetic", "kind_of_order_is_decided_in_this_method": true, "net_moment_μB_per_formula_unit": 0.0, "dimensions_of_bonding": 3, "is_polar": false, "nearest_neighbours_Å": {"Cu–Zn": 2.53, "Mn–Zn": 2.7}, "neighbours": {"Mn": "8 Zn at 2.70 Å and 4 Mn at 2.83 Å [cuboctahedron]", "Cu": "8 Zn at 2.53 Å and 4 Cu at 2.83 Å [distorted cuboctahedron]", "Zn": "4 Cu at 2.53 Å, 4 Mn at 2.70 Å and 4 Zn at 2.83 Å"}, "shortest_distances_of_other_pairs_Å": {"Mn–Cu": 3.36}, "lowest_mixture_of_other_formulas": [{"formula": "Cu5Zn8", "space_group": "I-43m", "share_of_atoms": 0.542, "formation_energy_eV_per_atom": -0.126, "structure_is_from": "the Materials Project"}, {"formula": "MnZn", "space_group": "Pm-3m", "share_of_atoms": 0.333, "formation_energy_eV_per_atom": -0.111, "structure_is_from": "the Materials Project"}, {"formula": "Mn2Cu", "space_group": "I4/mmm", "share_of_atoms": 0.125, "formation_energy_eV_per_atom": -0.118, "structure_is_from": "our own calculations"}], "energy_above_that_mixture_meV_per_atom": 24}, "structure": {"cell": {"a": 2.826, "c": 6.722}, "sites": [["Mn", "1a", 0, 0, 0], ["Cu", "1b", 0, 0, 0.5], ["Zn", "2h", 0.5, 0.5, 0.2691]], "relaxed_in": "r²SCAN", "before_relaxation": {"source": "a guess, made by putting other elements into a known structure and scaling its cell", "space_group": "P4/mmm", "cell": {"a": 2.859, "c": 6.586}, "sites": [["Mn", "1a", 0, 0, 0], ["Cu", "1b", 0, 0, 0.5], ["Zn", "2h", 0.5, 0.5, 0.2414]]}}, "notes_on_the_results": {"notes": ["DFT reaches this structure both by itself and after a learned potential has taken the relaxation's first steps. No distortion of lower symmetry was looked for, except any that an order of spins or orbitals brings, so the crystal may be unstable against one."]}, "run_times": {"relaxation_and_ground_state": ["The learned potential PET-OMat, first guess at the structure, which DFT may not use (4 atoms): 8 s on 4 vCPUs (AMD EPYC).", "r²SCAN single point, 11 runs (spin-polarised): from 6 s (4 atoms, 192 k-points) to 31 s (16 atoms, 196 k-points, light settings) on 4 vCPUs (Intel Xeon), summing to 2.8 min.", "r²SCAN single point, 4 runs (spin-polarised): from 10 s (16 atoms, 216 k-points, light settings) to 15 s (8 atoms, 1,944 k-points) on 16 vCPUs, summing to 47 s.", "r²SCAN relaxation, 3 runs (4 atoms, spin-polarised): from 16 s (256 k-points, 6 steps) to 24 s (726 k-points, 8 steps) on 4 vCPUs (Intel Xeon), summing to 56 s.", "r²SCAN relaxation, 4 runs (spin-polarised): from 8 s (8 atoms, 360 k-points, 2 steps) to 30 s (4 atoms, 3,888 k-points, 7 steps) on 16 vCPUs, summing to 80 s.", "r²SCAN single point with band energies (8 atoms, 1,944 k-points, bands at 213 k-points, spin-polarised): 24 s on 16 vCPUs (AMD EPYC).", "Together these used 56 vCPU-minutes."]}}